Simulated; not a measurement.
{"formula": "GdAu2O4", "space_group": "C2/c", "property": "Mössbauer parameters", "of": {"nucleus": "155Gd"}, "method": {"name": "r²SCAN", "program": "dft", "known_error": "In our tests its isomer shifts missed 17 measured ones by 0.02 mm/s on average, of a range of 0.7."}, "notes": ["The parameters are for atoms at rest. Velocities are for the γ ray of 86.5 keV. The coupling is eQVzz, for the ground level's tabulated quadrupole moment Q of +1270 mb (Stone, IAEA, INDC(NDS)-0833, 2021).", "The isomer shift is against a source in SmPd₃, from the density at the nucleus by a straight line that is fitted to the measured shifts of 17 sites. Thirteen of those sites are in closely related silicides, and none is in an oxide. In our tests on three metals, Vzz was 0.4 to 1.6 times the measured one.", "Spin–orbit coupling is left out, which can move the gradients at and beside Gd and Au. In our tests it moved some heavy elements' by next to nothing, and Bi's in Bi₂Se₃ by over half.", "The gradients are those of the magnetic state, whose order, uneven filling of the orbitals or slight distortion can give a site a gradient or an asymmetry that the structure's symmetry forbids.", "The remaining notes are on the crystal's structure and ground state.", "r²SCAN can choose the wrong magnetic order, or give one to a crystal that really has none."], "caution": "The crystal's structure or ground state is in some doubt; see the notes after the results.", "structure": {"cell": {"a": 8.38, "b": 10.083, "c": 5.971, "beta": 133.08}, "sites": [["Gd", "4e", 0, 0.3757, 0.25], ["Au", "4a", 0, 0, 0], ["Au", "4c", 0.25, 0.25, 0], ["O", "8f", 0.1725, 0.1823, 0.2322], ["O", "8f", 0.1836, 0.4269, 0.0804]], "relaxed_in": "r²SCAN", "starting_structure": "a guess, made by putting other elements into another crystal's structure, and relaxing or resizing it with learned potentials"}, "values": {"sites": {"Gd": {"isomer_shift_mm_per_s": 0.55, "quadrupole_coupling_mm_per_s": -1.19, "Vzz_1e21_V_per_m2": -2.7, "asymmetry": 0.51, "Vzz_axis": "at 17° to its shortest bond (to O)"}}}, "ground_state": {"method": "r²SCAN", "program": "dft", "energy_above_hull_meV_per_atom": 39, "magnetic_order": "antiferromagnetic", "kind_of_order_is_decided_in_this_method": false}, "notes_on_the_results": {"notes": ["No hyperfine field is given, since in our tests at Eu and Gd its contact part was 3 to 8 times the whole measured field.", "The remaining notes are on the crystal's structure and ground state.", "The magnetic order is undecided, since the lowest states are too close to rank with confidence.", "The gap depends on the order: in r²SCAN and on the same k-points, another state, with a net moment of 7.0 μB per formula unit, has a gap that is 0.11 eV narrower.", "Without a U, the gap in r²SCAN of a compound with moments on an open d shell can be several times too narrow."]}, "run_times": {"this_property": ["r²SCAN single point with electric field gradients (28 atoms, 100 k-points, spin-polarised): 2.8 min on 16 vCPUs (Intel Xeon)."]}}